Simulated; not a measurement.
{"material": "I4₁md NbAs(001) on I4/mcm W₅Si₃(100)", "family": "joints between two conductors", "design": {"substrate": "W5Si3", "film": "NbAs", "fit": 1}, "method": "One abrupt interface between two stoichiometric slabs in vacuum, at 0 K, with the film strained to the substrate. Indices are on the axes of each space group's standard setting. Each crystal was relaxed beforehand in r²SCAN+rVV10 in VASP. The learned potential PET-MAD ranked its faces and endings, and with D3 chose the arrangement, and but for magnetic metals and some other magnets set the film's thinning and inner displacements and each slab's far face, which DFT holds as they are. On earlier builds of our DFT code (PAW, 480 eV, dipole correction), r²SCAN+rVV10 first relaxed up to 6 Å on each side of the interface, and the same atoms of each slab alone, for up to three pairs of endings. The reported pair is the one that then had the highest work of separation less the cost of its two cuts, which is the potential's. The (001) of NbAs is cut with its metal outermost. Wherever its bare slab's outer plane isn't yet wholly of As, the method starts that slab again with its outer bilayer slid and turned over, so that each Nb lies over an atom of As in the next bilayer, and each As over one of Nb. The film is then joined to the substrate again. PET-MAD, with D3, tries 48 placings of the two relaxed slabs as rigid bodies, and r²SCAN+rVV10 relaxes the best. That cell ends 0.46 J/m² above the first, so the first is reported. In the reported joined cell, NbAs's outer plane is still wholly of Nb. The other bare slab is the search's own, and may not be its lowest.", "check_against_measurements": {"summary": "The works were compared with published values for 30 pairs. The 6 pairs of solid elements, whose values rest on estimated surface energies, were 0.27 J/m² off (root mean square), but the 24 of a metal on a carbide, nitride or boride, mostly measured as liquid drops and then raised by 28% (the median by which the solid metals' calculated surface energies exceed their liquids' measured surface tensions), were 1.3 J/m² too high on average, and their differences hardly beat predicting none (1.15 against 1.26 J/m²). The work functions of 41 faces, nearly all of elements, were 0.31 eV off, and 0.11 eV too low on average. Works between other compounds, and the distance, are unchecked. About a fifth of the library was added after this comparison: most of its magnets, ordered alloys and semimetals, every crystal of over 24 atoms, and those with Pr, Nd or a noble gas.", "properties": {"work of separation": {"bar": "missed, with an error in a change of 1.18 J/m², against a bar of 0.45 and 1.44 for predicting no change", "least_change_taken_as_resolved": "1.45 J/m²"}, "contact potential": {"bar": "missed, with an error in a change of 0.41 eV, against a bar of 0.30 and 0.82 for predicting no change", "least_change_taken_as_resolved": "0.45 eV"}}}, "warnings": ["Nothing tests how far the two crystals would react in time, or whether this interface could be grown. Other faces, endings or oxygen contents can give very different values."], "caution": "Some of these results are doubtful; see the notes after them.", "substrate": {"formula": "W5Si3", "space_group": "I4/mcm", "lattice_lengths_A": [9.595, 9.595, 4.925], "face": "(100)", "cells_in_the_ending": 1, "outer_planes_before_relaxing": "W₂, Si₂ at 1.0 Å, W₂ at 1.9 Å, W₂Si₂ at 2.7 Å", "on_the_relaxed_bare_face": "each element's outermost atom lies at a depth of 0.0 Å for W and 0.5 Å for Si", "bare_work_function_eV": 4.4}, "film": {"formula": "NbAs", "space_group": "I4_1md", "lattice_lengths_A": [3.454, 3.454, 11.718], "face": "(001)", "cells_in_the_ending": 1, "outer_planes_before_relaxing": "Nb, As at 1.0 Å, Nb at 2.9 Å", "on_the_relaxed_bare_face": "each element's outermost atom lies at a depth of 0.0 Å for As and 1.0 Å for Nb", "note": "The lattice lengths are the unstrained crystal's, and the bare levels the strained film's.", "bare_work_function_eV": 4.46}, "fit": "4 cells of NbAs(001) on 1 of W₅Si₃(100), with [1-10] along [001], in 47.3 Å² and 80 atoms; the film is strained by +0.8% and −1.8% in the plane and +0.6% along its normal", "values": {"work_of_separation_J_per_m2": 2.49, "shortest_distance_across_A": 2.6, "contact_potential_eV": 0.06}, "standard_errors": {}, "definitions": {"work_of_separation_J_per_m2": "The energy to part the interface into two relaxed slabs, with the film still strained.", "shortest_distance_across_A": "The shortest distance between an atom of the substrate and one of the film.", "contact_potential_eV": "The film's work function less the substrate's, on the bare faces that join."}, "search": ["the learned potential PET-MAD, with D3's dispersion, relaxed 32 placings, and has a work of separation of 4.55 J/m² for this one, against its own bare slabs", "W₅Si₃ ends, before relaxing and in one cell of its face, in W₂, Si₂ at 1.0 Å, W₂ at 1.9 Å, W₂Si₂ at 2.7 Å", "NbAs ends, before relaxing and in one cell of its face, in Nb, As at 1.0 Å, Nb at 2.9 Å"], "other_endings": [], "bonding": "shortest distance across 2.60 Å (Nb–Si, the film's atom first); contacts within 1.17 times their covalent radii and 0.7 Å of both atoms' shortest: Nb–Si 4.2 per nm² at 2.60 Å, As–W 4.2 per nm² at 2.64 Å, Nb–W 21.2 per nm² at 2.69–3.07 Å", "structure": {"cell_A": [[4.925, 0.0, 0.0], [0.0, 9.595, 0.0], [0.0, 0.0, 40.32]], "symbols": "W W Si Si W W W W Si Si W W Si Si W W W W Si Si W W W W Si Si W W Si Si W W W W Si Si W W W W Si Si W W Si Si W W As Nb As Nb As Nb As Nb As Nb As Nb As Nb As Nb As Nb As Nb As Nb As Nb As Nb As Nb As Nb As Nb", "substrate_atoms": 48, "positions_from_the_learned_potential_A": [[0.0, 4.18, 7.43], [2.47, 5.42, 7.43], [2.46, 2.99, 8.08], [0.01, 6.6, 8.07], [2.46, 7.38, 9.1], [0.0, 2.22, 9.1], [1.23, 4.8, 9.82], [3.7, 4.8, 9.82], [1.23, 0.0, 9.45], [3.69, 0.0, 9.45], [2.46, 2.12, 10.47], [0.0, 7.48, 10.46], [2.47, 6.44, 11.41], [0.0, 3.16, 11.41], [2.46, 8.93, 11.81], [4.92, 0.66, 11.82], [0.0, 5.54, 12.41], [2.46, 4.06, 12.41], [4.93, 7.99, 12.93], [2.46, 1.61, 12.93], [4.93, 2.65, 13.81], [2.46, 6.94, 13.81], [3.69, 0.0, 14.54], [1.23, 0.0, 14.54], [3.69, 4.8, 14.54], [1.23, 4.8, 14.54], [4.93, 6.94, 15.26], [2.46, 2.65, 15.26], [4.92, 1.6, 16.15], [2.46, 7.99, 16.15], [0.0, 4.06, 16.65], [2.46, 5.54, 16.65], [2.46, 0.66, 17.28], [0.0, 8.93, 17.28], [2.46, 3.15, 17.67], [0.0, 6.44, 17.67], [2.46, 7.5, 18.6], [0.0, 2.09, 18.6], [1.23, 4.79, 19.23], [3.69, 4.8, 19.23], [1.23, 9.6, 19.66], [3.69, 9.59, 19.64], [2.47, 2.15, 19.96], [0.0, 7.44, 19.96], [2.46, 6.55, 20.92], [0.01, 3.02, 20.93], [4.92, 5.57, 21.67], [2.47, 4.03, 21.67], [3.68, 7.19, 32.89], [1.22, 7.2, 31.95], [2.45, 6.0, 29.95], [2.45, 8.4, 28.97], [1.18, 7.24, 27.01], [3.62, 7.23, 26.05], [0.02, 6.08, 24.24], [0.02, 8.25, 22.85], [3.68, 2.4, 32.89], [1.22, 2.4, 31.95], [2.45, 1.2, 29.95], [2.45, 3.6, 28.97], [1.26, 2.35, 27.01], [3.74, 2.36, 26.05], [4.88, 1.06, 23.9], [4.9, 3.59, 23.43], [1.22, 9.59, 32.89], [3.68, 9.59, 31.95], [4.91, 8.4, 29.95], [4.91, 1.2, 28.97], [3.68, 9.59, 27.0], [1.22, 9.6, 25.95], [2.49, 8.54, 23.89], [2.42, 1.36, 22.86], [1.22, 4.8, 32.89], [3.68, 4.8, 31.95], [4.91, 3.6, 29.95], [4.91, 6.0, 28.97], [3.68, 4.8, 27.03], [1.22, 4.8, 26.12], [2.43, 3.52, 24.24], [2.47, 6.01, 23.43]], "relaxed_positions_A": [[0.0, 4.18, 7.43], [2.47, 5.42, 7.43], [2.46, 2.99, 8.08], [0.01, 6.6, 8.07], [2.46, 7.38, 9.1], [0.0, 2.22, 9.1], [1.23, 4.8, 9.82], [3.7, 4.8, 9.82], [1.23, 0.0, 9.45], [3.69, 0.0, 9.45], [2.46, 2.12, 10.47], [0.0, 7.48, 10.46], [2.47, 6.44, 11.41], [0.0, 3.16, 11.41], [2.46, 8.93, 11.81], [4.92, 0.66, 11.82], [0.0, 5.54, 12.41], [2.46, 4.06, 12.41], [4.93, 7.99, 12.93], [2.46, 1.61, 12.93], [4.93, 2.65, 13.81], [2.46, 6.94, 13.81], [3.69, 0.0, 14.54], [1.23, 0.0, 14.54], [3.69, 4.8, 14.54], [1.23, 4.8, 14.54], [4.93, 6.94, 15.26], [2.46, 2.65, 15.26], [4.93, 1.61, 16.14], [2.46, 7.98, 16.14], [-0.0, 4.05, 16.67], [2.46, 5.55, 16.67], [2.46, 0.65, 17.23], [-0.0, 8.94, 17.23], [2.47, 3.15, 17.68], [-0.0, 6.44, 17.68], [2.46, 7.51, 18.61], [0.0, 2.09, 18.61], [1.23, 4.8, 19.25], [3.69, 4.8, 19.25], [1.23, 9.59, 19.66], [3.69, 9.59, 19.63], [2.47, 2.14, 19.97], [-0.01, 7.45, 19.97], [2.45, 6.48, 20.91], [0.01, 3.12, 20.91], [4.91, 5.65, 21.73], [2.47, 3.94, 21.73], [3.68, 7.19, 33.03], [1.22, 7.19, 32.1], [2.45, 5.99, 30.1], [2.45, 8.39, 29.11], [1.19, 7.24, 27.14], [3.62, 7.22, 26.16], [0.02, 6.07, 24.33], [0.04, 8.24, 22.94], [3.68, 2.39, 33.03], [1.22, 2.4, 32.1], [2.45, 1.2, 30.1], [2.45, 3.6, 29.11], [1.26, 2.36, 27.14], [3.75, 2.37, 26.16], [4.9, 1.07, 23.99], [4.9, 3.6, 23.47], [1.22, 9.59, 33.03], [3.69, 9.59, 32.1], [4.92, 8.39, 30.1], [4.92, 1.2, 29.11], [3.68, 9.59, 27.12], [1.22, 9.59, 26.06], [2.47, 8.52, 23.99], [2.41, 1.35, 22.94], [1.22, 4.79, 33.03], [3.69, 4.79, 32.1], [4.92, 3.6, 30.1], [4.92, 6.0, 29.11], [3.69, 4.8, 27.17], [1.22, 4.8, 26.24], [2.43, 3.53, 24.33], [2.47, 5.99, 23.47]], "largest_force_eV_per_A": 0.049}, "notes_on_the_results": {"warnings": ["Alone, the slab of NbAs has rearranged, moving an atom of Nb by 2.1 Å. Its bare levels are that slab's, and the work is measured against it.", "The new slab is one more start, and not a search of the face's reconstructions, and the second joined cell is one more placing. A lower joined cell would have a higher work, and could have another line-up and dipole. The comparison with measurements had each search's own bare slabs and joined cell, so it doesn't test a work that is found this way."]}, "run_times": ["structure search with the learned potential PET-MAD and D3 (80 atoms): 150 s on 16 vCPUs (AMD EPYC).", "r²SCAN+rVV10 relaxation of a slab in our DFT code, 3 runs (32 to 80 atoms): 42 to 104 s each on 16 vCPUs (AMD EPYC, Intel Xeon).", "r²SCAN+rVV10 single point of a slab in our DFT code, 3 runs (32 to 80 atoms): 26 to 150 s each on 16 vCPUs (AMD EPYC).", "r²SCAN+rVV10 single point of a slab in our DFT code, 2 runs (80 atoms): 163 to 363 s each on 16 vCPUs (Intel Xeon).", "r²SCAN+rVV10 single point of a slab in our DFT code, 3 runs (32 to 48 atoms): 41 to 66 s each on 8 vCPUs (AMD EPYC).", "r²SCAN+rVV10 relaxation of a slab in our DFT code (32 atoms): 58 s on 8 vCPUs (AMD EPYC).", "search of a film's placings with the learned potential PET-MAD and D3 (80 atoms): 57 s on 16 vCPUs (Intel Xeon).", "r²SCAN+rVV10 relaxation of a slab in our DFT code (80 atoms): 142 s on 16 vCPUs (AMD EPYC)."]}